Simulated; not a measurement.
{"formula": "CaFeZnP", "space_group": "P4/nmm", "property": "orbital make-up of the electronic states", "method": {"name": "r²SCAN, with Löwdin's projections of the states", "program": "our DFT code", "known_error": "In our tests on 61 crystals, our DFT code and VASP agreed within 0.05 eV on a centre and 1 point on a share nine times in ten, but another choice of orbitals often changes a share by 10 to 60% of itself, and typically moves a centre by 0.1 eV, or by 0.3 for an early metal's d and 0.7 for a metal's p."}, "notes": ["Our DFT code projects the states on free atoms' orbitals, made orthogonal by Löwdin's method, and our own script averages over energy, so counts and shares are approximate.", "A shell's centre is the mean energy of the middle 80% of its filled states, over all its element's atoms, and its marks are the means around their 10% and 90% points. Its count includes its share of the bonds, so a formally empty shell has one too.", "In our tests against measurement (in arXiv:1505.05245 and arXiv:2007.11150), r²SCAN put the d states of Zn and Cd 1.6 to 3.2 eV too high.", "Energies are from the Fermi level, and states are counted down to −12 eV, or −17 for Zn 3d and P 3p. A shell may have gaps between its marks, so its centre is a mean and needn't be a level. Weight in a distant band can pull a mark far out, and the centre too.", "Densities of states are of both spins, and are converged to about 5%, except beside narrow peaks and in dips. Those at the Fermi level are averaged over about 0.1 eV, so beside a steep edge they take in its tail.", "The rest of the states lies in shells that aren't named, such as most elements' outer s, or in no orbital, as between the atoms. Most metals' empty p shells aren't projected on, so their neighbours' counts and shares take in part of that weight.", "The empty d shell of Ca is projected on for the shares, and not for the counts.", "The d shell of Ca is wide enough to take in part of the neighbours' states, so its weight at the Fermi level can be too high.", "The remaining notes are on the crystal's structure and ground state.", "r²SCAN puts the magnetic metals Cr, Fe and Co too low in energy beside many of their compounds, so one that has been made can seem unstable, most of all where that element is among its competing phases.", "In square sheets of Fe in tetrahedra, r²SCAN gives moments that are too large, and often a gap. Real crystals with such sheets are mostly metals, with smaller moments or, as in FeSe and LiFeAs, no magnetic order.", "r²SCAN can give a metal moments that are too large, or that the real one lacks, and can choose the wrong order."], "caution": "The crystal's structure or ground state is in some doubt; see the notes after the results.", "values": {"filled_shells": {"Fe 3d": {"electrons_per_atom": 6.9, "centre_eV": -2.84, "lower_mark_eV": -5.2, "upper_mark_eV": -0.8}, "Zn 3d": {"electrons_per_atom": 10.0, "centre_eV": -7.45, "lower_mark_eV": -7.9, "upper_mark_eV": -7.1}, "P 3p": {"electrons_per_atom": 4.3, "centre_eV": -4.2, "lower_mark_eV": -6.0, "upper_mark_eV": -1.6}}, "states_at_the_fermi_level_per_eV_per_atom": 0.5, "mean_states_per_eV_per_atom_in_ranges_from_the_fermi_level": {"−1.5 to 0 eV": 0.55, "−0.3 to 0 eV": 0.36, "0 to 0.3 eV": 0.57, "0 to 1.5 eV": 0.72}, "shares_at_the_fermi_level_percent": {"Fe 3d": 41, "Ca 3d": 21, "P 3p": 8, "the rest": 29}, "states_at_the_fermi_level_per_eV_per_atom_of_its_element": {"Ca 3d": 0.43, "Fe 3d": 0.82, "Zn 3d": 0.007, "P 3p": 0.15}}, "structure": {"origin_choice": 2, "cell": {"a": 3.725, "c": 10.863}, "sites": [["Ca", "2c", 0.25, 0.25, 0.2467], ["Fe", "2a", 0.75, 0.25, 0], ["Zn", "2b", 0.75, 0.25, 0.5], ["P", "2c", 0.25, 0.25, 0.8778]], "relaxed_in": "r²SCAN", "starting_structure": "a calculated one from the Alexandria database"}, "ground_state": {"method": "r²SCAN", "program": "our DFT code", "energy_above_hull_meV_per_atom": 192, "magnetic_order": "antiferromagnetic"}, "notes_on_the_results": {"notes": ["Within 1.5 eV of the Fermi level the density of states, per eV and atom and averaged over about 0.1 eV, is highest (1.11) at +1.10 eV. Within 1.5 eV of the Fermi level it is lowest (0.30) at −0.30 eV.", "The remaining notes are on the crystal's structure and ground state.", "In its magnetic order, a distortion strains the crystal by up to 1.2%, which is averaged out in the structure that is given."]}, "run_times": {"this_property": ["Our DFT code, r²SCAN single point with density of states, 2 runs (16 atoms, 196 k-points, 1,014-point k-mesh for the density of states, spin-polarised): 48 to 82 s each on 16 vCPUs.", "Of these, the runs added for the analysis of the shells (methods run: r²SCAN) used 13 vCPU-minutes.", "Of these, the runs added for the analysis of the Fermi level (methods run: r²SCAN) used 22 vCPU-minutes.", "A calculation may also rest on runs that weren't added for it."]}}